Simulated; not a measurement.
{"formula": "CaZrO3", "space_group": "Pnma", "property": "relaxed structure and ground state", "method": {"name": "r²SCAN0", "program": "dft", "in_general": "The crystal is relaxed with density functional theory in a plane-wave PAW code, using r²SCAN0, a hybrid of r²SCAN with a quarter of exact exchange, with spin. DFT starts from a learned potential's guess (PET-MAD or PET-OMat) where that lies near the starting structure, and from the starting structure too where the guess goes far. A few collinear magnetic orders are tried wherever a moment survives, and the relaxation keeps the starting symmetry unless such an order lowers it. All this is at 0 K, for perfectly ordered crystals, without zero-point energy, spin–orbit coupling, a Hubbard U or long-range dispersion forces. Here r²SCAN relaxes each crystal first and searches its magnetic orders. r²SCAN0 then relaxes it again on a coarser k-mesh, and its energy is corrected to the usual mesh by the change that r²SCAN shows between the two. In HSE06, where we tested it, that leaves an error of about 2 meV per atom in an insulator, and up to 20 in a metal. Where both functionals give a crystal no moments and a gap of over 0.15 eV, and r²SCAN shows that the coarser mesh displaces its structure, that is corrected in the same way."}, "structure": {"cell": {"a": 5.742, "b": 7.978, "c": 5.559}, "sites": [["Ca", "4c", 0.051, 0.25, 0.4865], ["Zr", "4a", 0, 0, 0], ["O", "4c", 0.4588, 0.25, 0.6063], ["O", "8d", 0.2007, 0.5565, 0.6982]], "relaxed_in": "r²SCAN0", "starting_structure": "a measured one from the Crystallography Open Database", "before_relaxation": {"space_group": "Pnma", "cell": {"a": 5.759, "b": 8.007, "c": 5.583}, "sites": [["Ca", "4c", 0.0495, 0.25, 0.4878], ["Zr", "4a", 0, 0, 0], ["O", "4c", 0.4599, 0.25, 0.6044], ["O", "8d", 0.2, 0.5554, 0.6976]]}}, "values": {"volume_Å3_per_atom": 12.73, "density_g_per_cm3": 4.68, "formation_energy_eV_per_atom": -3.647, "band_gap_eV": 6.85, "least_direct_gap_eV": 6.85, "magnetic_order": "none"}, "measured": ["Measured at an unlisted temperature: a = 5.759 Å, b = 8.007 Å and c = 5.583 Å (Levin et al., Journal of Solid State Chemistry 175, 170, 2003; COD 1532747). The relaxed volume is 1.1% smaller. In the measured cell, the relaxed fractional coordinates put every atom within 0.02 Å of its measured place."], "notes_on_the_results": {"notes": ["Relaxed CaZrO₃: space group Pnma, 20 atoms in the primitive cell, 12.73 Å³ per atom, 4.68 g/cm³", "Neighbours: Ca has 8 O at 2.32 to 2.85 Å [1 more O at 3.34 Å]. Zr has 6 O (2 at 2.08 and 4 at 2.09 Å) [ZrO₆ octahedron]. O1 has 2 Zr at 2.09 Å (145° apart) and 2 Ca at 2.32 and 2.43 Å. O2 has 2 Zr at 2.08 and 2.09 Å (146° apart) and 3 Ca (1 at 2.35, 1 at 2.64 and 1 at 2.85 Å). The shortest Ca–Zr distance is 3.26 Å, Ca–Ca 3.89 Å and Zr–Zr 3.99 Å.", "Formation energy: −3.647 eV per atom, from fcc Ca (space group Fm-3m), ω-Zr (space group P6/mmm; r²SCAN0 puts this form 18 meV per atom lower than hcp Zr) and O₂ molecules.", "Magnetism: no moments.", "r²SCAN had relaxed the crystal to 12.90 Å³ per atom.", "Band gap (r²SCAN0): 6.85 eV, direct, at Γ. On this structure r²SCAN's gap is 4.63 eV, and direct."]}, "run_times": {"this_calculation": ["r²SCAN single point, 3 runs (20 atoms): from 6 s (18 k-points) to 18 s (150 k-points) on 4 vCPUs, summing to 32 s.", "r²SCAN single point (20 atoms, 150 k-points): 7 s on 16 vCPUs (AMD EPYC).", "r²SCAN relaxation (20 atoms, 36 k-points, 4 steps): 6 s on 16 vCPUs (AMD EPYC).", "r²SCAN0 relaxation (20 atoms, 18 k-points, 5 steps): 31 s on 16 vCPUs (AMD EPYC).", "r²SCAN single point with band energies, 2 runs (20 atoms, 36 k-points): 7 s (bands at 9 k-points) and 35 s (bands at 70 k-points) on 4 vCPUs.", "r²SCAN0 single point with band energies (20 atoms, 24 k-points, bands at 1 k-point): 25 s on 16 vCPUs (Intel Xeon).", "Together these used 23 vCPU-minutes."]}}